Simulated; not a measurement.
{"formula": "Sr8In2Si", "space_group": "Immm", "property": "plasma frequency and Fermi velocity", "method": {"name": "r²SCAN", "program": "The DFT code and BoltzTraP2 26.3.1", "known_error": "In our tests on 28 metals, its plasma frequencies missed the measured ones by 13% in the median and were mostly too high, most of all in the magnets Fe and FeSn, at 1.7 and 2.6 times the measured."}, "notes": ["BoltzTraP2 interpolated the bands from 598 irreducible k-points. The sums over the Fermi surface are at 300 K, without spin–orbit coupling. The plasma frequency is Drude's, unscreened. All electrons are taken to have one mean free path λ, which isn't calculated. Correlations that make electrons heavier are left out.", "These are the figures of the magnetic order that is given, and can change much with that order."], "caution": "The crystal's structure or ground state is in some doubt; see the notes after the results.", "structure": {"cell": {"a": 5.817, "b": 7.836, "c": 18.714}, "sites": [["Sr", "4g", 0, 0.2451, 0], ["Sr", "4i", 0, 0, 0.2051], ["Sr", "8l", 0, 0.2389, 0.371], ["In", "4j", 0.5, 0, 0.321], ["Si", "2b", 0, 0.5, 0.5]], "relaxed_in": "r²SCAN", "starting_structure": "a calculated one from the Alexandria database"}, "values": {"plasma_frequency_eV": 1.32, "rms_fermi_velocity_1e5_m_per_s": 3.16, "resistivity_times_mean_free_path_1e-16_ohm_m2": 98.4, "lowest_plasma_frequency_eV": 1.18, "highest_plasma_frequency_eV": 1.56, "resistivity_times_mean_free_path_along_best_axis_1e-16_ohm_m2": 74.6, "resistivity_times_mean_free_path_along_worst_axis_1e-16_ohm_m2": 131, "spin_polarisation_of_current_percent": 61}, "ground_state": {"method": "r²SCAN", "program": "dft", "energy_above_hull_meV_per_atom": 94, "magnetic_order": "ferromagnetic", "kind_of_order_is_decided_in_this_method": false}, "notes_on_the_results": {"notes": ["The plasma frequency is 1.56 eV along a, 1.20 along c and 1.18 along b, with a root mean square of 1.32.", "The resistivity times λ is 74.6 × 10⁻¹⁶ Ω m² along a, 106 along b and 131 along c, with a harmonic mean of 98.4.", "The mean plasma frequency is 1.19 eV for the majority spin and 0.59 eV for the minority spin, which add in squares. In these sums the two spins have 0.19 and 0.07 states per eV and atom, with root-mean-square velocities of 3.31 and 2.71 × 10⁵ m/s. With one relaxation time, the current's spin polarisation is 61%, in favour of the majority spin.", "The remaining notes are on the crystal's structure and ground state.", "The magnetic order is undecided, since a rougher run with opposed spins, which are slight within the atomic spheres, ended near or below parallel spins and wasn't followed up. DFT often gives a metal weak moments that the real one lacks, so this one's may not be real."]}, "run_times": {"this_property": ["r²SCAN single point with band energies, 7 runs (11 atoms, 240 k-points, spin-polarised): from 46 s (bands at 221 k-points) to 89 s (bands at 598 k-points) on 16 vCPUs (Intel Xeon), summing to 8.0 min.", "BoltzTraP2, band interpolation and Boltzmann transport, 4 runs (11 atoms): from 3 s (11 bands, 40 irreducible k-points) to 4 s (13 bands, 598 irreducible k-points) on 4 vCPUs (AMD EPYC), summing to 13 s.", "Together these used 2.1 vCPU-hours."]}}